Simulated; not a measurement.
{"formula": "NaInCr4S8", "space_group": "F-43m", "property": "effective masses", "method": {"name": "r²SCAN without spin–orbit coupling or phonons, as the bare bands' conductivity masses, averaged over each edge's carriers at 300 K", "program": "The DFT code and BoltzTraP2 26.3.1", "known_error": "We have no test on magnets or on bands as narrow as its holes', whose masses depend strongly on the functional, and whose real carriers often hop as small polarons."}, "notes": ["The distance to the next band is the least at one k-point, among the states within 0.1 eV of the edge.", "A density-of-states mass is that of one band with both spins which would hold as many carriers.", "Spin–orbit coupling on its heavy atoms can change the masses markedly.", "The moments are held in their order, which a real crystal may have lost at 300 K. Another order, even of nearly the same energy, can halve or double a heavy mass.", "Coordinates of k are in the reciprocal axes of the conventional cell.", "The remaining notes are on the crystal's structure and ground state.", "r²SCAN can choose the wrong magnetic order, or give one to a crystal that really has none."], "caution": "Some of these results are doubtful; see the notes after them.", "structure": {"cell": {"a": 10.338}, "sites": [["Na", "4a", 0, 0, 0], ["In", "4c", 0.25, 0.25, 0.25], ["Cr", "16e", 0.6296, 0.6296, 0.6296], ["S", "16e", 0.3889, 0.3889, 0.3889], ["S", "16e", 0.8579, 0.8579, 0.8579]], "relaxed_in": "r²SCAN", "starting_structure": "a calculated one, made by putting other elements into a structure from the Materials Project or the Crystallography Open Database and relaxing it with the learned potential PET-OMat"}, "values": {"electron_mass_mₑ": 0.3, "electron_density_of_states_mass_mₑ": 0.18, "effective_density_of_conduction_states_at_300_K_per_cm3": 1.9e+18, "conduction_bottom_at": "Γ", "distance_to_the_next_conduction_band_of_its_spin_eV": 0.8, "distance_to_the_conduction_bottom_of_the_other_spin_eV": 0.32, "hole_mass_mₑ": 3.6, "hole_density_of_states_mass_mₑ": 9.6, "effective_density_of_valence_states_at_300_K_per_cm3": 7.4e+20, "valence_top_at": "near k = (0.54, 0.48, 0)", "distance_to_the_next_valence_band_of_its_spin_eV": 0.0, "distance_to_the_valence_top_of_the_other_spin_eV": 0.24}, "ground_state": {"method": "r²SCAN", "program": "dft", "energy_above_hull_meV_per_atom": 8, "magnetic_order": "ferromagnetic"}, "notes_on_the_results": {"notes": ["HSE06 puts the valence top at Γ, so the holes' masses may differ from these.", "The remaining notes are on the crystal's structure and ground state.", "The gap depends on the magnetic order: on the k-points of the final runs in r²SCAN, an order with opposed spins at +4.8 meV per Cr has a gap about 0.6 eV wider than the given order's.", "Without a U, the gap in r²SCAN of a compound with moments on an open d shell can be several times too narrow."]}, "run_times": {"this_property": ["r²SCAN single point with band energies, 6 runs (14 atoms, 6×6×6 k-mesh, spin-polarised): from 7 s (bands at 20 k-points) to 1.7 min (bands at 320 k-points) on 16 vCPUs, summing to 4.4 min.", "r²SCAN single point with band energies (14 atoms, 6×6×6 k-mesh, bands at 1 k-point, spin-polarised): 17 s on 4 vCPUs (AMD EPYC).", "BoltzTraP2, band interpolation and Boltzmann transport (14 atoms, 11 bands, 323 irreducible k-points): 10 s on 4 vCPUs (Intel Xeon).", "Together these used 73 vCPU-minutes."]}}